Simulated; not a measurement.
{"property": "hyperfine couplings of a paramagnetic defect, as ESR and ENDOR would see them", "host": "wurtzite AlN", "formula": "AlN", "defect": "C on a site of N next to Zr on a site of Al", "symbol": "C_N–Zr_Al", "charge": 1, "spin_S": "1/2", "method": "Every coupling is calculated by DFT, and not measured, in the plane-wave PAW program VASP 6.6.1 (a patched build), with the tensors as in Szász, Hornos, Marsman and Gali (Phys. Rev. B 88, 075202). Each is under its method's name: the screened hybrid HSE06; DD-PBE0, an unscreened hybrid with a share of 1/ε∞ = 0.236 of exact exchange (with ε∞ from r²SCAN in our DFT code); the meta-GGA r²SCAN; or the GGA PBEsol. With less exact exchange a trapped carrier tends to spread further. The cell has 160 sites, on r²SCAN's lattice from our DFT code, with the Γ point alone, a cutoff of 400 eV and the PAW files Al_GW, C, N and Zr_sv_GW. The starting structure and the spin came from an earlier search over sites, shapes and spins, in r²SCAN and HSE06 in our DFT code. HSE06 relaxed it at that spin, aiming at forces under 0.05 eV/Å. Each method was then made self-consistent at that one structure and spin, from HSE06's orbitals. To show the one k-point's error, which is probably smaller in the hybrids, PBEsol was also run on a 2×2×2 Monkhorst–Pack mesh. The contact term includes VASP's perturbative term for the core's polarisation at C and N, which VASP finds with a GGA's potential in every method. It leaves out the frozen core's polarisation at Al and Zr. The calculation is scalar-relativistic, with no spin–orbit coupling, and so has no g shift and no orbital term. It has no vibrations either. Nuclear spins, moments and abundances are from EasySpin's table, after Stone (IAEA INDC(NDS)-0658 and 0650).", "lab_check": "For nuclei other than transition-metal guests' own, the method passed its check against 73 measured couplings of 45 centres: HSE06's median error in a coupling's size was 7%, with 65 within 30%. DD-PBE0's was 7%, r²SCAN's 10% and PBEsol's 19%. HSE06's median error in 16 measured quadrupole couplings' sizes was 8%, and 58 of 71 centres had the point group of their source's model. Signs weren't checked, and many of the measured values were read from abstracts or from others' tables. Another 8 measured centres have no finished calculation.", "known_error": "In tests in HSE06 on a few centres, the largest coupling of the atom with the most spin changed by up to 7% in a cell twice as large (5 centres, in SiC, AlN, Si₃N₄ and HfO₂), by up to 3% with a higher cutoff and finer grids (9 centres), and by under 1% when relaxed further (10). In the first two of those tests, weaker couplings changed by up to 11% and 6%. All of those were at the Γ point. For five more centres in smaller cells of InGaZnO₄, In₂O₃ and ZnO, three of them at a mean-value point, the higher cutoff and finer grids changed none by over 4%. In narrower gaps the spin reaches further, and the errors are larger: for Se⁺ in Si, in PBEsol, 512 sites on a mesh changed the nearest Si's coupling by about 20%, and a weaker one by over a factor of two. Each PAW file was tested on a few small radicals or free ions, against all-electron X2C in PySCF in the same functional, with the coupling's operator by our own code. Each isotope below has VASP's error in a for the worst test with s-like spin, and for the worst with pure p or d spin, whose a comes from polarisation alone, where there was such a test. Those errors are percentages of the all-electron HSE06 value, and a positive one lies on the side away from zero. With p or d spin, much of r²SCAN's and PBEsol's difference from HSE06 in a is this error in the core's treatment, so b and the atoms' spins compare the functionals more fairly. The field gradients weren't tested in that way. Quadrupole couplings of B, Zn, Ga, Ge and In may be somewhat off. Searching 61 defects again, with three times the random moves, found a lower state at 7 of their 183 stable charges (4%).", "definitions": "Couplings are for H = S·A·I, with the state's whole spin S, and include the sign of the isotope's magnetic moment. The isotropic part a is the contact term. The axial part b is half of the dipolar principal value of largest size, so an axial tensor has a + 2b along its axis and a − b across it. At g = 2, 28.0 MHz splits a line by 1 mT. Vzz is the electric field gradient's principal value of largest size, and η is |Vxx − Vyy|/|Vzz|. In the methods other than HSE06, b and Vzz are from the principal values whose axes lie nearest to HSE06's. An atom's spin is the net spin, in electrons, of all the space that is nearer to it than to any other atom, so a vacancy's is shared among its neighbours. The parts by angular momentum are those within its PAW sphere, which misses much of a diffuse orbital and can take in some of a neighbour's. Places are in Å from the defect's middle. They and the axes are in the Cartesian frame of the primitive cell below. A small v is a vacancy.", "notes": ["The quadrupole coupling of Al may be somewhat too small, through its PAW file.", "A small a of Zr is rough, and wasn't used in finding the point group. The couplings were calculated with VASP's fine grid doubled. "], "structure_in_HSE06": {"in_words": "One C lies on a 4-fold site of N, with 3 Al at 1.97 Å and 1 Zr at 2.10 Å. One Zr lies on a 4-fold site of Al, with 3 N at 2.04 Å and 1 C at 2.10 Å. Those two atoms are 2.10 Å apart.", "atoms_as_element_x_y_z_spin": ["C 0.00 0.00 1.05 0.65", "Zr 0.00 0.00 -1.05 0.14", "Al 1.67 0.96 1.48 0.01", "Al -1.67 0.97 1.48 0.01", "Al 0.00 -1.93 1.48 0.01", "N -1.68 0.97 -1.66 0.00", "N 1.68 0.97 -1.66 0.00", "N 0.00 -1.95 -1.66 0.00"]}, "spin_on_all_atoms_by_element": {"HSE06": {"Al": 0.03, "C": 0.65, "N": 0.18, "Zr": 0.14}, "DD-PBE0": {"Al": 0.03, "C": 0.65, "N": 0.18, "Zr": 0.14}, "r²SCAN": {"Al": 0.02, "C": 0.64, "N": 0.2, "Zr": 0.14}, "PBEsol": {"Al": 0.04, "C": 0.57, "N": 0.26, "Zr": 0.12}, "PBEsol on the mesh": {"Al": 0.04, "C": 0.57, "N": 0.26, "Zr": 0.12}}, "isotopes": {"⁹¹Zr": {"I": "5/2", "γ/2π_MHz/T": -3.975, "Q_barn": -0.176, "natural_abundance_percent": 11.22, "tests_on_radicals": {"with pure d spin": {"all_electron_a_in_HSE06_MHz": 241, "VASP's_error_percent": {"HSE06": 16, "r²SCAN": 58}}, "with s-like spin": {"all_electron_a_in_HSE06_MHz": -255, "VASP's_error_percent": {"HSE06": -12, "r²SCAN": -9, "PBEsol": -10}}, "VASP's_error_in_b_in_HSE06_percent": 0}}, "¹³C": {"I": "1/2", "γ/2π_MHz/T": 10.708, "natural_abundance_percent": 1.07, "tests_on_radicals": {"with s-like spin": {"all_electron_a_in_HSE06_MHz": 288, "VASP's_error_percent": {"HSE06": 1, "r²SCAN": 9, "PBEsol": 5}}, "with pure p spin": {"all_electron_a_in_HSE06_MHz": 83.2, "VASP's_error_percent": {"HSE06": 5, "r²SCAN": 40, "PBEsol": 19}}, "VASP's_error_in_b_in_HSE06_percent": 3}}, "²⁷Al": {"I": "5/2", "γ/2π_MHz/T": 11.103, "Q_barn": 0.1466, "natural_abundance_percent": 100.0, "tests_on_radicals": {"with s-like spin": {"all_electron_a_in_HSE06_MHz": 640, "VASP's_error_percent": {"HSE06": -1, "r²SCAN": -5, "PBEsol": 0}}, "with pure p spin": {"all_electron_a_in_HSE06_MHz": -118, "VASP's_error_percent": {"HSE06": 4, "r²SCAN": 11, "PBEsol": -4}}, "VASP's_error_in_b_in_HSE06_percent": 0}}, "¹⁴N": {"I": "1", "γ/2π_MHz/T": 3.078, "Q_barn": 0.02044, "natural_abundance_percent": 99.632, "tests_on_radicals": {"with s-like spin": {"all_electron_a_in_HSE06_MHz": 127, "VASP's_error_percent": {"HSE06": 2, "r²SCAN": 13, "PBEsol": 5}}, "with pure p spin": {"all_electron_a_in_HSE06_MHz": 26.2, "VASP's_error_percent": {"HSE06": 6, "r²SCAN": 67, "PBEsol": 22}}, "VASP's_error_in_b_in_HSE06_percent": 3}}}, "about_the_shells": "No symmetry was imposed on the runs. The approximate point group has those of the crystal's operations that keep the nearby atoms within 0.07 Å (0.2 Å in a flexible network, if its bonds match), and the main spins and their couplings within 15%, in HSE06 or on a mesh if one was run. Spins and tensors are averaged over it, since the supercell and its k-point often have less symmetry than the defect. Where they split like nuclei by more than that, the group found is too low. A shell is the nuclei of one element that lie about as far from the defect's middle and whose principal values match within about 5% of the largest, by symmetry or by chance. Its values are their mean, and its place, neighbours and axis are those of one of them. Only the defect's own atoms, those with the most spin and the most strongly coupled are given, and none that lies nearly as close to the defect's image in the next cell. The values are for one frozen structure, whose spin can be gathered on fewer atoms than ESR finds. A real centre that hops or tunnels between like distortions shows their average, and one on another of the host's sites may differ.", "approximate_point_group": "C3v", "shells": [{"nucleus": "⁹¹Zr", "count": 1, "role": "the defect's own", "place_Å": "0.00 0.00 -1.05", "from_the_nearest_atom_with_the_most_spin_Å": 2.1, "neighbours": "3 N at 2.04 Å and 1 C at 2.10 Å", "spin_on_each_atom": {"HSE06": 0.138, "DD-PBE0": 0.137, "r²SCAN": 0.137, "PBEsol": 0.123, "PBEsol on the mesh": 0.123}, "spin_in_its_sphere_in_HSE06": {"s": 0.045, "p": 0.013, "d": 0.088, "f": 0.002}, "isotropic_a_MHz": {"HSE06": -319, "DD-PBE0": -318, "r²SCAN": -300, "PBEsol": -277, "PBEsol on the mesh": -282}, "axial_b_MHz": {"HSE06": -22.9, "DD-PBE0": -22.9, "r²SCAN": -21.8, "PBEsol": -22.1, "PBEsol on the mesh": -21.8}, "principal_values_in_HSE06_MHz": [-365, -296, -296], "axis_of_b_in_HSE06": "0.00 0.00 1.00", "quadrupole_coupling_eQVzz/h_MHz": {"HSE06": -44.9, "DD-PBE0": -44.9, "r²SCAN": -43.0, "PBEsol": -42.4, "PBEsol on the mesh": -42.2}, "η_in_HSE06": 0.0}, {"nucleus": "¹³C", "count": 1, "role": "the defect's own and the one with the most spin in HSE06", "place_Å": "0.00 0.00 1.05", "neighbours": "3 Al at 1.97 Å and 1 Zr at 2.10 Å", "spin_on_each_atom": {"HSE06": 0.654, "DD-PBE0": 0.653, "r²SCAN": 0.637, "PBEsol": 0.571, "PBEsol on the mesh": 0.571}, "spin_in_its_sphere_in_HSE06": {"s": 0.018, "p": 0.338}, "isotropic_a_MHz": {"HSE06": 49.2, "DD-PBE0": 48.2, "r²SCAN": 93.6, "PBEsol": 48.8, "PBEsol on the mesh": 49.3}, "core's_part_of_a_in_HSE06_MHz": -67.3, "axial_b_MHz": {"HSE06": 59.5, "DD-PBE0": 59.4, "r²SCAN": 60.0, "PBEsol": 51.6, "PBEsol on the mesh": 51.6}, "principal_values_in_HSE06_MHz": [168, -10.3, -10.3], "axis_of_b_in_HSE06": "0.00 0.00 1.00"}, {"nucleus": "²⁷Al", "count": 3, "place_Å": "1.67 0.96 1.48", "from_the_nearest_atom_with_the_most_spin_Å": 1.97, "neighbours": "3 N at 1.87 to 1.89 Å and 1 C at 1.97 Å", "spin_on_each_atom": {"HSE06": 0.006, "DD-PBE0": 0.006, "r²SCAN": 0.003, "PBEsol": 0.007, "PBEsol on the mesh": 0.007}, "spin_in_its_sphere_in_HSE06": {"s": -0.003, "p": -0.002, "d": 0.005}, "isotropic_a_MHz": {"HSE06": -23.1, "DD-PBE0": -23.0, "r²SCAN": -24.5, "PBEsol": -18.3, "PBEsol on the mesh": -18.3}, "axial_b_MHz": {"HSE06": 1.79, "DD-PBE0": 1.79, "r²SCAN": 1.37, "PBEsol": 1.51, "PBEsol on the mesh": 1.51}, "principal_values_in_HSE06_MHz": [-25.4, -24.4, -19.5], "axis_of_b_in_HSE06": "0.87 0.50 0.02", "quadrupole_coupling_eQVzz/h_MHz": {"HSE06": 2.81, "DD-PBE0": 2.81, "r²SCAN": 2.61, "PBEsol": 2.81, "PBEsol on the mesh": 2.76}, "η_in_HSE06": 0.42}, {"nucleus": "¹⁴N", "count": 3, "place_Å": "1.57 0.91 3.36", "from_the_nearest_atom_with_the_most_spin_Å": 2.94, "neighbours": "4 Al at 1.89 to 1.90 Å", "spin_on_each_atom": {"HSE06": 0.051, "DD-PBE0": 0.051, "r²SCAN": 0.055, "PBEsol": 0.065, "PBEsol on the mesh": 0.064}, "spin_in_its_sphere_in_HSE06": {"s": 0.003, "p": 0.037}, "isotropic_a_MHz": {"HSE06": 5.2, "DD-PBE0": 5.12, "r²SCAN": 6.32, "PBEsol": 3.7, "PBEsol on the mesh": 3.41}, "core's_part_of_a_in_HSE06_MHz": -2.7, "axial_b_MHz": {"HSE06": 2.86, "DD-PBE0": 2.87, "r²SCAN": 3.08, "PBEsol": 3.38, "PBEsol on the mesh": 3.37}, "principal_values_in_HSE06_MHz": [10.9, 2.37, 2.31], "axis_of_b_in_HSE06": "0.51 0.29 0.81", "quadrupole_coupling_eQVzz/h_MHz": {"HSE06": 0.18, "DD-PBE0": 0.18, "r²SCAN": 0.2, "PBEsol": 0.3, "PBEsol on the mesh": 0.28}, "η_in_HSE06": 0.93}, {"nucleus": "²⁷Al", "count": 1, "place_Å": "0.00 0.00 3.92", "from_the_nearest_atom_with_the_most_spin_Å": 2.87, "neighbours": "4 N at 1.89 to 1.90 Å", "spin_on_each_atom": {"HSE06": -0.001, "DD-PBE0": -0.001, "r²SCAN": -0.002, "PBEsol": 0.001, "PBEsol on the mesh": 0.001}, "spin_in_its_sphere_in_HSE06": {"s": 0.001, "p": -0.002}, "isotropic_a_MHz": {"HSE06": 6.29, "DD-PBE0": 6.54, "r²SCAN": 6.75, "PBEsol": 11.3, "PBEsol on the mesh": 12.4}, "axial_b_MHz": {"HSE06": 0.34, "DD-PBE0": 0.34, "r²SCAN": 0.3, "PBEsol": 0.48, "PBEsol on the mesh": 0.48}, "principal_values_in_HSE06_MHz": [6.97, 5.95, 5.95], "axis_of_b_in_HSE06": "0.00 0.00 1.00", "quadrupole_coupling_eQVzz/h_MHz": {"HSE06": 1.75, "DD-PBE0": 1.75, "r²SCAN": 1.79, "PBEsol": 1.79, "PBEsol on the mesh": 1.78}, "η_in_HSE06": 0.0}, {"nucleus": "¹⁴N", "count": 1, "place_Å": "0.00 0.00 -4.03", "from_the_nearest_atom_with_the_most_spin_Å": 5.08, "neighbours": "4 Al at 1.90 to 1.96 Å", "spin_on_each_atom": {"HSE06": 0.011, "DD-PBE0": 0.011, "r²SCAN": 0.012, "PBEsol": 0.014, "PBEsol on the mesh": 0.014}, "spin_in_its_sphere_in_HSE06": {"p": 0.008}, "isotropic_a_MHz": {"HSE06": 0.97, "DD-PBE0": 0.96, "r²SCAN": 1.28, "PBEsol": 0.77, "PBEsol on the mesh": 1.03}, "core's_part_of_a_in_HSE06_MHz": -0.55, "axial_b_MHz": {"HSE06": 0.6, "DD-PBE0": 0.6, "r²SCAN": 0.7, "PBEsol": 0.72, "PBEsol on the mesh": 0.71}, "principal_values_in_HSE06_MHz": [2.18, 0.37, 0.37], "axis_of_b_in_HSE06": "0.00 0.00 1.00", "quadrupole_coupling_eQVzz/h_MHz": {"HSE06": 0.55, "DD-PBE0": 0.55, "r²SCAN": 0.56, "PBEsol": 0.55, "PBEsol on the mesh": 0.52}, "η_in_HSE06": 0.0}, {"nucleus": "²⁷Al", "count": 1, "place_Å": "0.00 0.00 -5.99", "from_the_nearest_atom_with_the_most_spin_Å": 7.04, "neighbours": "4 N at 1.88 to 1.96 Å", "spin_on_each_atom": {"HSE06": 0.001, "DD-PBE0": 0.001, "r²SCAN": 0.002, "PBEsol": 0.002, "PBEsol on the mesh": 0.002}, "spin_in_its_sphere_in_HSE06": {"p": 0.001}, "isotropic_a_MHz": {"HSE06": 0.74, "DD-PBE0": 0.8, "r²SCAN": 1.06, "PBEsol": 0.9, "PBEsol on the mesh": 1.2}, "axial_b_MHz": {"HSE06": 0.39, "DD-PBE0": 0.4, "r²SCAN": 0.45, "PBEsol": 0.5, "PBEsol on the mesh": 0.48}, "principal_values_in_HSE06_MHz": [1.53, 0.35, 0.35], "axis_of_b_in_HSE06": "0.00 0.00 1.00", "quadrupole_coupling_eQVzz/h_MHz": {"HSE06": 5.46, "DD-PBE0": 5.46, "r²SCAN": 5.31, "PBEsol": 5.26, "PBEsol on the mesh": 5.23}, "η_in_HSE06": 0.0}, {"nucleus": "²⁷Al", "count": 6, "place_Å": "-1.56 2.71 3.95", "from_the_nearest_atom_with_the_most_spin_Å": 4.26, "neighbours": "4 N at 1.89 Å", "spin_on_each_atom": {"HSE06": 0.002, "DD-PBE0": 0.002, "r²SCAN": 0.002, "PBEsol": 0.003, "PBEsol on the mesh": 0.003}, "spin_in_its_sphere_in_HSE06": {"p": 0.001, "d": 0.001}, "isotropic_a_MHz": {"HSE06": 0.12, "DD-PBE0": 0.18, "r²SCAN": 0.22, "PBEsol": 0.24, "PBEsol on the mesh": 0.0}, "axial_b_MHz": {"HSE06": 0.54, "DD-PBE0": 0.54, "r²SCAN": 0.58, "PBEsol": 0.69, "PBEsol on the mesh": 0.69}, "principal_values_in_HSE06_MHz": [1.19, -0.56, -0.27], "axis_of_b_in_HSE06": "0.12 0.96 0.27", "quadrupole_coupling_eQVzz/h_MHz": {"HSE06": 1.09, "DD-PBE0": 1.09, "r²SCAN": 1.09, "PBEsol": 1.12, "PBEsol on the mesh": 1.09}, "η_in_HSE06": 0.71}], "agreement_between_methods": {"about": "Each is against HSE06. The overlap is 1 − Σ|s − s′|/Σ(|s| + |s′|) over all atoms, and is 1 where their spins are the same. The counts and the mean are over the shells above that have a principal value of 5 MHz or more in HSE06, and the mean is of the changes' sizes, in the principal value whose axis lies nearest to that of HSE06's largest. DD-PBE0 has nearly HSE06's share of exact exchange in this host, so their agreement is little test.", "DD-PBE0": {"overlap_of_the_atoms'_spins": 1.0, "shells_with_the_same_sign_of_a": "5 of 5", "same_strongest_shell": true, "mean_change_in_the_largest_principal_value_percent": 1}, "r²SCAN": {"overlap_of_the_atoms'_spins": 0.97, "shells_with_the_same_sign_of_a": "5 of 5", "same_strongest_shell": true, "mean_change_in_the_largest_principal_value_percent": 11}, "PBEsol": {"overlap_of_the_atoms'_spins": 0.9, "shells_with_the_same_sign_of_a": "5 of 5", "same_strongest_shell": true, "mean_change_in_the_largest_principal_value_percent": 25}}, "host_crystal": {"space_group": "P6_3mc", "primitive_cell_Å": ["3.1071 0.0000 0.0000", "-1.5536 2.6908 0.0000", "0.0000 0.0000 4.9789"], "supercell_matrix": [[-4, 0, 0], [1, -2, 2], [2, 5, 0]], "nearest_image_Å": 12.4}, "run_times": ["a rough start in PBEsol or PBEsol+U, an HSE06 relaxation, and the couplings in HSE06 and then in the three other methods, and in PBEsol on a mesh, in VASP (160 atoms): 4,991 s on 16 vCPUs (Intel Xeon)."]}